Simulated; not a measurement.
{"property": "capture of carriers at a defect's level", "host": "Hf₀.₅Zr₀.₅O₂ in hafnia's polar orthorhombic form, with Hf and Zr in alternate (001) planes", "formula": "HfZrO4", "space_group": "Pc", "defect": "C on a site of O next to Ga on a site of Hf", "symbol": "C_O–Ga_Hf", "level": "(+3/+2)", "lies_on": "site 1 of O's 4 kinds (1 Hf and 2 Zr at a mean 2.11 Å in the crystal)", "method": "Every value is calculated by DFT, and not measured, in our plane-wave PAW DFT code. Each is under its method's name: the screened hybrid HSE06; DD-r²SCAN, which is r²SCAN with a share of 1/ε∞ = 0.205 of unscreened exact exchange; the middle-range hybrid HISS; or plain r²SCAN, whose gap is too narrow. The cell has 144 sites, on r²SCAN's lattice, with one mean-value k-point and smooth cutoffs centred on 510 eV (HSE06 and HISS) and 540 eV (DD-r²SCAN and r²SCAN). Each charge's start came from a search of many sites, shapes and spins in r²SCAN and HSE06, on an earlier build. HSE06 relaxed those starts. To find two states that a downhill path joins, one charge's structure is then given the other charge and relaxed. Each method relaxed both states at those spins, and followed each along the line through the minima, with closed shells kept unpolarised. Lower electronic states were searched for at both minima's structures, and not at the other points. The points take a looser SCF tolerance than the default, which moved a test's energy by under 0.2 meV. Where the carrier leaves its orbital on the defect, the difference of the two curves is extended as a straight line. Levels have Kumagai and Oba's correction (Phys. Rev. B 89, 195205), and count from that method's own band edges. The ions beyond the cell are added, as a second vibration that a point charge displaces, to the relaxation energies, Huang–Rhys factors, light, barriers and cross-sections. Cross-sections follow Alkauskas, Yan and Van de Walle (Phys. Rev. B 90, 075202), on each method's anharmonic curves. All take HSE06's electron–phonon coupling with the bands within 26 meV of the edge, uncorrected for the cell's charge, and a point charge's Sommerfeld factor at HSE06's harmonic mean mass. That analysis is by our own code. There is no spin–orbit coupling, dispersion term, vibrational entropy or narrowing of the gap by vibrations.", "lab_check": {"result": "This kind missed most of the marks that were set before it was compared with measurements. Only its levels passed. The figures are HSE06's, mostly for Si, Ge and GaN, and no gate oxide or silicon nitride was checked.", "levels": "Passed in HSE06 and DD-r²SCAN, and missed in the other two. 55 of 57 were found, and missed by 0.13 eV on average (10% of the gap), and by up to 0.67. DD-r²SCAN's missed by 0.13, HISS's by 0.18 and r²SCAN's by 0.28. Differences within a host missed by 0.14 eV, which is 90% of their mean size, though those over 0.2 eV had the right sign in 93% of pairs. The only three in oxides (Ga₂O₃ and ZnO) were all about 0.4 eV too shallow (34 to 71% of their depth). HSE06's gaps of GaN and AlN are 8% too narrow, and the other hybrids' 5 to 16% too wide. Oxides' gaps may be further off.", "relaxation_energies": "Missed. 20 were too large by 0.17 eV on average (53% of the measured mean), as an offset and not a factor, and the other hybrids' were larger still. In GaN about 0.07 eV of that comes from how the measured ones are defined. Changes within a host were good to 28%, and those over 0.1 eV had the right sign in 96% of pairs. Ten phonon energies were 37% too low, largely as they leave out the ions beyond the cell.", "light": "Missed. All 16 energies were too low, by 0.45 eV on average (17%; DD-r²SCAN's missed by 12% and HISS's by 11%) and by up to 1.3 in ZnO, though changes over 0.2 eV within a host all had the right sign. Ten widths in GaN were within 11% on average, but their order was unreliable.", "cross_sections": "Missed badly. 30 of 44 got a value. The 16 that release under three times their relaxation energy were off by a median factor of 10, and by up to 10⁵. The other 14 were off by a median factor of about 6,000, and by up to 10¹⁰ or more, nearly all too low, as were all 7 at attractive centres.", "barriers": "Missed. The cross-sections' own had a value for only 11, which missed by 0.02 eV on average, or as much as their size. Of the 16 classical barriers on the curves, 8 were under 0.1 eV, and the rest were 0.12 to 2.3 eV. So a high barrier or a small cross-section here doesn't show that the real capture is slow."}, "known_error": "A random sample, of 69 levels of 25 defects, was repeated in HSE06 in a cell about twice as large, at one k-point. In gaps over 2 eV the levels moved by 0.3% of the gap on average, the relaxation energies by 1.5% of their mean and the barriers by 5% of theirs. In narrower gaps those were 1.3%, 7% and 27%, the last mostly in a few cases. Cross-sections typically moved under twofold, but at worst by over 10⁵ (in Ge). By the later, fuller set of those repeats, about one in nine distances between the minima, and one in seven Huang–Rhys factors, moved by 10% or more. Searching 26 crossings in all coordinates changed their barriers by about 20% of their mean, and lowered 5 by over 0.1 eV. In a small cell, VASP's HSE06 repeated 172 sums of the two relaxation energies to 0.3% of their mean in the wider gaps, and to 0.5% in the narrower. In one more it ended in another electronic state, and was 55% higher. A barrier that rests on an extended curve is rough. Searching 61 defects again, with three times the random moves, found a lower state at 7 of their 183 stable charges (4%).", "definitions": "Q is the mass-weighted distance along the straight line from the higher charge's minimum (x = 0) to the lower's (x = 1). A charge's relaxation energy is its energy at the other's structure above its own minimum. Its phonon energy is from the cell's curvature along Q about that minimum, and its Huang–Rhys factor counts the phonons in its relaxation. A barrier on the curves is the least classical energy at which the two states meet, with the carrier at its band's edge. Tunnelling or a crossing off the line can make a real activation energy far lower, and a repulsive centre's field adds to it. Marcus's is (released − λ)²/4λ, for the mean relaxation energy λ, where the two are within twofold. A capture is inverted if it releases more than the final charge's relaxation energy. Light's energies are vertical ones, between the level and that band's edge. They're given where they lie in the gap and both charges keep the carrier on the defect, and don't show that it glows. A width is at half height, for a Gaussian. It takes one vibration along the line for all those in the cell, and so is narrower than they would give wherever soft and stiff ones both take part. A cross-section is for direct capture by many phonons alone, into one final structure, and is the coefficient over √(3kT/m), with the density-of-states mass. It leaves out capture through excited or hydrogen-like states, other vibrations, Auger capture and light, so a real one can be far larger. The carrier is taken to be in its band, though many oxides trap holes by themselves. A host's atom between the sites, with an empty site beside it, has sometimes just swung aside by about 1 Å, with its bonds whole. A small v is a vacancy.", "notes_with_values_in_HSE06_unless_they_name_another_method": ["In this host HSE06 traps a hole with no defect, about 0.35 eV from its band's edge. So a defect binds one only by as much as its level is deeper than that.", "Some of these results are doubtful; see the notes after them."], "band_gap_eV": {"HSE06": 5.62, "DD-r²SCAN": 6.33, "HISS": 6.49, "r²SCAN": 4.47}, "level_above_valence_band_eV": {"HSE06": 4.02, "DD-r²SCAN": 4.33, "HISS": 4.66, "r²SCAN": 3.15}, "distance_between_the_minima_u½Å": {"HSE06": 2.95, "DD-r²SCAN": 2.99, "HISS": 3.03, "r²SCAN": 2.91}, "longest_move_of_an_atom_Å": {"HSE06": 0.29, "DD-r²SCAN": 0.3, "HISS": 0.3, "r²SCAN": 0.29}, "part_of_each_relaxation_energy_from_ions_beyond_the_cell_eV": 0.29, "states": [{"charge": 3, "net_spin_μB": 0, "structure_in_HSE06": "One C lies between the sites, with 3 O at 1.40 to 1.43 Å, 1 Ga at 1.95 Å, 1 Hf at 2.82 Å and 1 Zr at 2.82 Å. One Ga lies 0.93 Å from a 7-fold site of Hf, with 4 O at 1.83 to 2.16 Å and 1 C at 1.95 Å. A 3-fold site of O is empty, 2.35 Å from the C and 2.37 Å from the Ga. Those two atoms are 1.95 Å apart. Of the host's other atoms, these have drawn apart: Zr–O from 2.26 to 2.95 Å.", "relaxation_energy_eV": {"HSE06": 1.12, "DD-r²SCAN": 1.15, "HISS": 1.2, "r²SCAN": 1.05}, "phonon_energy_meV": {"HSE06": 29, "DD-r²SCAN": 29, "HISS": 29, "r²SCAN": 28}, "Huang_Rhys_factor": {"HSE06": 32.0, "DD-r²SCAN": 33.0, "HISS": 35.0, "r²SCAN": 31.0}}, {"charge": 2, "net_spin_μB": 1, "structure_in_HSE06": "One C lies between the sites, with 3 O at 1.40 to 1.43 Å, 1 Ga at 1.94 Å, 1 Hf at 2.79 Å and 1 Zr at 2.82 Å. One Ga lies 0.91 Å from a 7-fold site of Hf, with 4 O at 1.83 to 2.20 Å and 1 C at 1.94 Å. A 3-fold site of O is empty, 2.39 Å from the C and 2.31 Å from the Ga. Those two atoms are 1.94 Å apart.", "relaxation_energy_eV": {"HSE06": 1.1, "DD-r²SCAN": 1.15, "HISS": 1.2, "r²SCAN": 1.01}, "phonon_energy_meV": {"HSE06": 29, "DD-r²SCAN": 29, "HISS": 30, "r²SCAN": 28}, "Huang_Rhys_factor": {"HSE06": 32.0, "DD-r²SCAN": 33.0, "HISS": 34.0, "r²SCAN": 29.0}}], "electron_capture": {"reaction": "C_O–Ga_Hf(+3) + e⁻ → C_O–Ga_Hf(+2)", "centre": "attractive", "energy_released_eV": {"HSE06": 1.6, "DD-r²SCAN": 2.0, "HISS": 1.84, "r²SCAN": 1.31}, "barrier_rests_on_an_extended_curve_in": "HSE06, DD-r²SCAN, HISS and r²SCAN", "barrier_on_the_curves_eV": {"HSE06": 0.07, "HISS": 0.09, "r²SCAN": 0.03}, "Marcus's_barrier_eV": {"HSE06": 0.05, "DD-r²SCAN": 0.16, "HISS": 0.09, "r²SCAN": 0.02}, "emitted_light_eV": {"HSE06": 0.5, "DD-r²SCAN": 0.85, "HISS": 0.64, "r²SCAN": 0.3}, "its_width_at_0_K_eV": {"DD-r²SCAN": 0.5, "HISS": 0.51}, "absorbed_light_that_frees_the_carrier_eV": {"HSE06": 2.71, "DD-r²SCAN": 3.15, "HISS": 3.04, "r²SCAN": 2.36}, "doubts_on_the_cross_section": "A value over 2.4e-14 cm² passes what s-wave scattering allows at 300 K, so it only shows that the capture is very fast.", "direct_multiphonon_cross_section_at_300_K_cm²": {"HSE06": 9.5e-14, "DD-r²SCAN": 6.3e-15, "HISS": 4.5e-14, "r²SCAN": 2.5e-13}, "its_range_among_the_hybrids_in_decades": 1.2, "in_HSE06": {"coupling_eV_per_u½Å": 0.026, "coupling_taken_at": "C_O–Ga_Hf(+2)", "Sommerfeld_factor_at_300_K": 28.0, "coefficient_at_300_K_cm³_per_s": 8.2e-07, "cross_section_cm²": {"150 K": 1.2e-13, "450 K": 8.8e-14}, "its_activation_energy_near_300_K_eV": 0.0}}, "hole_capture": {"reaction": "C_O–Ga_Hf(+2) + h⁺ → C_O–Ga_Hf(+3)", "centre": "repulsive", "energy_released_eV": {"HSE06": 4.02, "DD-r²SCAN": 4.33, "HISS": 4.66, "r²SCAN": 3.15}, "barrier_on_the_curves_eV": {"DD-r²SCAN": "over 2.5", "HISS": "over 2.5"}, "Marcus's_barrier_eV": {"HSE06": 1.92, "DD-r²SCAN": 2.21, "HISS": 2.49, "r²SCAN": 1.1}, "emitted_light_eV": {"HSE06": 2.9, "DD-r²SCAN": 3.18, "HISS": 3.46, "r²SCAN": 2.11}, "its_width_at_0_K_eV": {"HSE06": 0.51, "DD-r²SCAN": 0.51, "HISS": 0.52, "r²SCAN": 0.49}, "absorbed_light_that_frees_the_carrier_eV": {"HSE06": 5.12, "DD-r²SCAN": 5.48, "HISS": 5.85, "r²SCAN": 4.16}, "doubts_on_the_cross_section": "In HSE06 the capture releases over three times its relaxation energy, where one vibration gives far too little, and other routes usually take over.", "direct_multiphonon_cross_section_at_300_K_cm²": {"HSE06": "under 1e-24", "DD-r²SCAN": "under 1e-24", "HISS": "under 1e-24", "r²SCAN": "under 1e-24"}, "in_HSE06": {"coupling_eV_per_u½Å": 0.016, "coupling_taken_at": "C_O–Ga_Hf(+3)", "Sommerfeld_factor_at_300_K": 0.00048}}, "agreement_between_methods": {"the_level_lies": {"in the gap's upper half": "HSE06, DD-r²SCAN, HISS and r²SCAN"}, "the_lower_barrier_on_the_curves_is": {"the electron's": "HSE06, DD-r²SCAN, HISS and r²SCAN"}, "the_electron's_capture_is": {"inverted": "HSE06, DD-r²SCAN, HISS and r²SCAN"}, "the_hole's_capture_is": {"inverted": "HSE06, DD-r²SCAN, HISS and r²SCAN"}, "range_of_λ_among_the_hybrids_as_percent_of_its_mean": 8}, "atoms_in_HSE06": {"orbital_that_takes_the_carrier": "By Löwdin's projections at x = 0.5 and one k-point, which can make like atoms differ, it has 37% on Zr1 (mostly d), 25% on Zr2 (mostly d) and 5% on Ga1 (mostly p), and 4% on the half of the atoms that is furthest from the defect.", "bonds_and_near_distances_that_change_most_Å_from_+3_to_+2": ["Zr2–O14 2.752 → 2.961", "O12–Zr1 2.046 → 2.152", "Zr2–O11 2.273 → 2.343", "Hf2–O7 2.296 → 2.234", "Hf1–O2 2.267 → 2.210", "Zr2–O13 1.987 → 2.044"], "columns": "atom | place at x = 0, in Å from the defect's middle | move to x = 1, in Å | moments at x = 0 and 1, in μB | Bader charges likewise", "nearest_atoms": ["C1 | 0.79 -0.55 -0.72 | 0.00 -0.04 -0.01 | 0.00 0.02 | 1.21 1.20", "Ga1 | -1.10 -0.11 -0.51 | 0.03 0.02 0.05 | 0.00 0.05 | 1.84 1.81", "O1 | 1.57 0.51 -1.19 | 0.03 -0.04 0.02 | 0.00 0.01 | -1.30 -1.30", "O2 | 1.29 -1.16 0.45 | -0.01 -0.09 -0.04 | 0.00 0.02 | -1.30 -1.31", "O3 | 0.93 -1.57 -1.72 | 0.00 -0.01 -0.04 | 0.00 0.00 | -1.28 -1.29", "O4 | -1.21 1.46 -1.45 | 0.01 0.01 0.02 | 0.00 0.00 | -1.35 -1.35", "O5 | -1.65 -1.41 0.76 | -0.01 0.01 0.00 | 0.00 0.01 | -1.37 -1.38", "O6 | -1.91 -1.34 -1.82 | 0.01 0.01 0.00 | 0.00 0.00 | -1.37 -1.38", "O7 | -1.95 1.16 1.02 | -0.13 0.03 0.00 | 0.00 0.03 | -1.41 -1.42", "Zr1 | -0.64 2.54 2.06 | 0.07 -0.10 -0.06 | 0.00 0.34 | 2.71 2.38", "Zr2 | 2.36 -0.31 2.10 | -0.12 0.04 -0.03 | 0.00 0.24 | 2.73 2.57", "O8 | 1.39 0.79 3.56 | 0.13 -0.10 0.24 | 0.00 0.04 | -1.39 -1.40", "O9 | 2.88 1.35 1.17 | 0.01 0.03 0.05 | 0.00 0.01 | -1.36 -1.37", "O10 | 0.96 3.24 0.72 | 0.04 0.05 -0.02 | 0.00 0.01 | -1.40 -1.40", "Hf1 | 2.57 -2.73 -0.57 | 0.01 -0.01 -0.01 | 0.00 0.00 | 2.77 2.77", "Hf2 | -2.86 2.45 -0.64 | 0.00 0.00 0.00 | 0.00 0.01 | 2.79 2.78", "O11 | 3.83 -1.37 0.72 | -0.03 0.01 -0.02 | 0.00 0.00 | -1.38 -1.38", "O12 | -1.81 3.73 3.23 | 0.01 -0.03 -0.01 | 0.00 0.01 | -1.35 -1.37", "O13 | 3.54 -1.39 3.27 | -0.03 0.04 -0.03 | 0.00 0.01 | -1.36 -1.37", "O14 | 4.03 1.23 3.64 | 0.08 0.08 0.07 | 0.00 0.00 | -1.39 -1.38"]}, "curves_in_HSE06": {"columns": "x | Q in u½Å | the cell's energy in eV above its own minimum, of C_O–Ga_Hf(+3) | of C_O–Ga_Hf(+2). Brackets mark a point that the curve leaves out, as one charge's electrons are changing their state there or before it, and a dash one that wasn't obtained.", "points": ["-1.69 | -4.99 | 2.609 | –", "-1.25 | -3.70 | 1.408 | –", "-0.83 | -2.45 | 0.607 | –", "-0.41 | -1.20 | 0.144 | (1.361)", "0.00 | 0.00 | 0.000 | 0.810", "0.25 | 0.74 | 0.053 | 0.467", "0.50 | 1.48 | 0.210 | 0.211", "0.75 | 2.22 | 0.470 | 0.053", "1.00 | 2.95 | 0.830 | 0.000", "1.41 | 4.15 | 1.625 | 0.144", "1.83 | 5.39 | 2.715 | 0.603", "2.25 | 6.66 | 4.099 | 1.400", "2.71 | 8.00 | 5.833 | 2.597"]}, "host_crystal": {"primitive_cell_Å": ["0.0000 5.0511 0.0000", "-0.0077 0.0000 5.0781", "5.2654 0.0000 -0.0080"], "supercell_matrix": [[-2, 1, -1], [1, -2, -1], [-1, -2, 1]], "nearest_image_Å": 12.5, "means_over_directions_in_r²SCAN": {"optical_permittivity": 4.88, "static_permittivity": 23.6, "mean_longitudinal_optical_phonon_meV": 83}, "masses_of_one_band_and_valley_in_HSE06": {"electron": {"density_of_states": 1.8, "harmonic_mean": 1.8}, "hole": {"density_of_states": 2.5, "harmonic_mean": 1.7}}}, "notes_on_the_results": {"notes_with_values_in_HSE06_unless_they_name_another_method": ["In C_O–Ga_Hf(+3), C has left its site.", "This C_O–Ga_Hf(+2) lies 0.73 eV above the lowest that was found at that charge, which lies on site 4 of O's 4 kinds (2 Hf and 2 Zr at a mean 2.19 Å in the crystal). The level between the two charges' lowest states, which needs a change of site, is at 3.29 eV from the valence band's edge.", "In C_O–Ga_Hf(+2), C has left its site.", "C_O–Ga_Hf(+2) is never the lowest charge (a negative U), by at least 0.22 eV: +3 and +1 are equal at 3.07 eV from the valence band's edge, though their lowest states and its own aren't all on one kind of site."]}, "run_times": ["HSE06 relaxation and search for lower electronic states in our DFT code, 4 runs (144 atoms): 30 to 34 s each on one H100.", "HSE06 in our DFT code: both charges' relaxations, the points of both curves, and the searches for lower electronic states (144 atoms): 211 s on one H100.", "HSE06 relaxation of the perfect supercell, and band edges in the primitive cell, in our DFT code (144 atoms): 24 s on one H200.", "HSE06 electron–phonon couplings with the band edges in our DFT code (144 atoms): 154 s on one H100.", "DD-r²SCAN in our DFT code: both charges' relaxations, the points of both curves, and the searches for lower electronic states (144 atoms): 310 s on one H100.", "DD-r²SCAN relaxation of the perfect supercell, and band edges in the primitive cell, in our DFT code (144 atoms): 24 s on one H200.", "HISS in our DFT code: both charges' relaxations, the points of both curves, and the searches for lower electronic states (144 atoms): 333 s on one H100.", "HISS relaxation of the perfect supercell, and band edges in the primitive cell, in our DFT code (144 atoms): 34 s on one H200.", "r²SCAN in our DFT code: both charges' relaxations, the points of both curves, and the searches for lower electronic states (144 atoms): 1,361 s on 32 vCPUs (AMD EPYC 9755).", "r²SCAN relaxation of the perfect supercell, and band edges in the primitive cell, in our DFT code (144 atoms): 17 s on 32 vCPUs (AMD EPYC)."]}